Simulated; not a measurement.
{"formula": "Hf4Co4Ge7", "space_group": "I4/mmm", "property": "Bader charges", "method": {"name": "r²SCAN, with Bader's analysis of the density", "program": "our DFT code", "known_error": "In our tests on over 100 crystals, our DFT code's and VASP's mean charges of an element differed by 0.01 e in the median, and by about 0.3 e at most, in perchlorates, where our DFT code's match a calculation with all the electrons."}, "notes": ["Sites are numbered by element in the order of the structure's list, and are given only where an element's atoms differ by 0.05 e or more.", "A Bader charge is not an oxidation state: in a salt it's usually smaller, and in an alloy it also counts how the atoms share the space.", "Our own script averages the atoms' charges, and gives any maximum of the density on a bond between two like atoms of a non-metal or metalloid to those atoms.", "Electrons between the atoms, as in an electride, count as an atom's unless the density has a maximum there.", "The values leave out spin–orbit coupling.", "The remaining notes are on the crystal's structure and ground state.", "r²SCAN puts the magnetic metals Cr, Fe and Co too low in energy beside many of their compounds, so one that has been made can seem unstable, most of all where that element is among its competing phases."], "values": {"mean_charges_e": {"Hf": 1.44, "Co": -0.3, "Ge": -0.65}, "charges_of_unlike_sites_e": {"Ge1": -1.41, "Ge2": -0.87, "Ge3": -0.06, "Ge4": -0.65}, "mean_basin_volumes_Å3": {"Hf": 14.1, "Co": 11.9, "Ge": 16.8}}, "structure": {"cell": {"a": 13.092, "c": 5.165}, "sites": [["Hf", "8h", 0.3611, 0.3611, 0], ["Hf", "8i", 0.1957, 0, 0], ["Co", "16k", 0.1485, 0.6485, 0.25], ["Ge", "4e", 0, 0, 0.2507], ["Ge", "8h", 0.2073, 0.2073, 0], ["Ge", "8i", 0.406, 0, 0], ["Ge", "8j", 0.2078, 0.5, 0]], "relaxed_in": "r²SCAN", "starting_structure": "a calculated one from the Materials Project"}, "ground_state": {"method": "r²SCAN", "program": "our DFT code", "energy_above_hull_meV_per_atom": 16, "magnetic_order": "none"}, "run_times": {"this_property": ["Our DFT code, r²SCAN single point with Bader charges (30 atoms, 192 k-points): 51 s on 16 vCPUs (AMD EPYC)."]}}